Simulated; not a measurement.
{"formula": "BeP2", "space_group": "P2_1/c", "property": "electronic permittivity and Born charges", "method": {"name": "HSE06 perturbation theory, with the ions held, on the structure from r²SCAN", "program": "dft", "known_error": "In our tests of HSE06 on 19 crystals without moments, the electronic permittivity was typically 2% from the measured one, and at worst 35% too low."}, "notes": ["Those differ slightly, which adds to the error of any difference between the runs, and can by itself fail a check.", "The indices and the reflectance, at normal incidence, hold well below the gap and above the vibrations, and the polarisability is by Clausius and Mossotti's relation. A single permittivity is a mean over directions, and the single index and the reflectance follow from the mean electronic permittivity. The principal indices are listed lowest first, and the birefringence is their spread.", "Tensors have x along a and y in the plane of a and b, and a Born tensor is that of the atom at its site's listed position, with a row for each direction of the field. An element's sites are numbered in the structure's order.", "The structure's stability wasn't tested in HSE06.", "The remaining notes are on the crystal's structure and ground state.", "The gap in r²SCAN is typically 20 to 30% too narrow, by our tests."], "caution": "Some of these results are doubtful; see the notes after them.", "structure": {"cell": {"a": 8.202, "b": 6.884, "c": 7.078, "beta": 102.45}, "sites": [["Be", "4e", 0.0906, 0.2495, 0.3974], ["Be", "4e", 0.3876, 0.5944, 0.2224], ["P", "4e", 0.057, 0.7464, 0.8894], ["P", "4e", 0.2367, 0.5129, 0.4303], ["P", "4e", 0.24, 0.5105, 0.9386], ["P", "4e", 0.3889, 0.5808, 0.7213]], "relaxed_in": "r²SCAN", "starting_structure": "a guess, made by putting other elements into another crystal's structure, and relaxing or resizing it with learned potentials"}, "values": {"electronic_permittivity": 8.02, "refractive_index": 2.83, "principal_refractive_indices": [2.784, 2.799, 2.911], "birefringence": 0.127, "reflectance_below_the_gap": 0.229, "electronic_polarisability_Å3_per_formula_unit": 8.16, "electronic_permittivity_tensor": [[7.86, 0, -0.12], [0, 7.75, 0], [-0.12, 0, 8.45]], "born_charges_e": [{"site": "Be1", "mean": 0.8, "tensor": [[0.75, -0.03, 0.01], [-0.02, 0.96, 0], [0.01, 0.12, 0.7]]}, {"site": "Be2", "mean": 0.8, "tensor": [[0.91, -0.47, 0.05], [-0.35, 0.87, -0.07], [0.06, -0.11, 0.63]]}, {"site": "P1", "mean": -0.45, "tensor": [[-0.57, -0.13, 0], [-0.11, -0.11, 0.06], [0.02, -0.06, -0.66]]}, {"site": "P2", "mean": -0.41, "tensor": [[-0.56, -0.02, 0.31], [-0.1, -0.36, 0.05], [0.34, 0.07, -0.31]]}, {"site": "P3", "mean": -0.39, "tensor": [[-0.28, 0.06, -0.32], [-0.02, -0.44, -0.08], [-0.35, -0.06, -0.45]]}, {"site": "P4", "mean": -0.36, "tensor": [[-0.24, -0.09, -0.05], [0.15, -0.91, 0.03], [-0.08, -0.03, 0.08]]}]}, "ground_state": {"method": "r²SCAN", "program": "dft", "energy_above_hull_meV_per_atom": 0, "magnetic_order": "none"}, "notes_on_the_results": {"notes": ["The field's first k-mesh was too coarse, so HSE06's response is from a finer one.", "Where the gap without exact exchange is narrow or closed, as it is here, HSE06's electronic permittivity can be far off."]}, "run_times": {"this_property": ["HSE06 single point (24 atoms, 24 k-points): 18 s on 16 vCPUs (AMD EPYC).", "HSE06 DFPT permittivity and Born charges with their ground state (24 atoms, 24 k-points): 20 min on 32 vCPUs (AMD EPYC).", "r²SCAN DFPT permittivity and Born charges with their ground state (24 atoms, 24 k-points): 51 s on 16 vCPUs (AMD EPYC).", "r²SCAN DFPT permittivity and Born charges with their ground state (24 atoms, 60 k-points, 280-point k-mesh for the density and further k-points of its own for the field's response): 2.9 min on 16 vCPUs (AMD EPYC).", "HSE06 DFPT permittivity and Born charges with their ground state (24 atoms, 90 k-points, further k-points of its own for the field's response): 3.6 min on 32 vCPUs (AMD EPYC).", "Together these used 14 vCPU-hours."]}}